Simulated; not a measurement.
{"formula": "La4RuSeS2", "space_group": "P2/m", "property": "Bader charges", "method": {"name": "r²SCAN+rVV10, with Bader's analysis of the density", "program": "our DFT code", "known_error": "In our tests on over 100 crystals, our DFT code's and VASP's mean charges of an element differed by 0.01 e in the median, and by about 0.3 e at most, in perchlorates, where our DFT code's match a calculation with all the electrons."}, "notes": ["Sites are numbered by element in the order of the structure's list, and are given only where an element's atoms differ by 0.05 e or more.", "A Bader charge is not an oxidation state: in a salt it's usually smaller, and in an alloy it also counts how the atoms share the space.", "Our own script averages the atoms' charges, and gives any maximum of the density on a bond between two like atoms of a non-metal or metalloid to those atoms.", "Electrons between the atoms, as in an electride, count as an atom's unless the density has a maximum there."], "structure": {"cell": {"a": 7.292, "b": 4.161, "c": 7.403, "beta": 107.63}, "sites": [["La", "2m", 0.2391, 0, 0.775], ["La", "2n", 0.2482, 0.5, 0.2405], ["Ru", "1a", 0, 0, 0], ["Se", "1f", 0, 0.5, 0.5], ["S", "1e", 0.5, 0.5, 0], ["S", "1g", 0.5, 0, 0.5]], "relaxed_in": "r²SCAN+rVV10", "starting_structure": "a calculated one from the Alexandria database"}, "values": {"mean_charges_e": {"La": 1.54, "Ru": -1.83, "Se": -1.4, "S": -1.46}, "charges_of_unlike_sites_e": {"La1": 1.5, "La2": 1.57, "S1": -1.48, "S2": -1.43}, "mean_basin_volumes_Å3": {"La": 22.8, "Ru": 31.7, "Se": 31.9, "S": 29.6}}, "ground_state": {"method": "r²SCAN+rVV10", "program": "our DFT code", "energy_above_hull_meV_per_atom": 67, "magnetic_order": "none"}, "run_times": {"this_property": ["Our DFT code, r²SCAN+rVV10 single point with Bader charges (8 atoms, 384 k-points): 13 s on 16 vCPUs (AMD EPYC)."]}}